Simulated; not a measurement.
{"formula": "LiZrRuSb", "space_group": "F-43m", "property": "effective masses", "method": {"name": "r²SCAN without spin–orbit coupling or phonons, as the bare bands' conductivity masses, averaged over each edge's carriers at 300 K", "program": "The DFT code and BoltzTraP2 26.3.1", "known_error": "We have no test on the edges of a gap that may lie between d levels, whose masses depend strongly on the functional."}, "notes": ["The distance to the next band is the least at one k-point, among the states within 0.1 eV of the edge.", "Spin–orbit coupling splits a degenerate valence top, and in our tests on nine cubic crystals made the holes' density-of-states mass 1.8 times lighter.", "The remaining notes are on the crystal's structure and ground state.", "The gap in r²SCAN is typically 20 to 30% too narrow, by our tests."], "values": {"electron_mass_mₑ": 0.57, "electron_density_of_states_mass_mₑ": 1.2, "effective_density_of_conduction_states_at_300_K_per_cm3": 3.2e+19, "conduction_bottom_at": "X", "distance_to_the_next_conduction_band_eV": 0.3, "hole_mass_mₑ": 0.7, "hole_density_of_states_mass_mₑ": 2.8, "effective_density_of_valence_states_at_300_K_per_cm3": 1.2e+20, "valence_top_at": "L", "distance_to_the_next_valence_band_eV": 0.0}, "structure": {"cell": {"a": 6.421}, "sites": [["Li", "4a", 0, 0, 0], ["Zr", "4c", 0.25, 0.25, 0.25], ["Ru", "4b", 0.5, 0.5, 0.5], ["Sb", "4d", 0.75, 0.75, 0.75]], "relaxed_in": "r²SCAN", "starting_structure": "a calculated one from the Open Quantum Materials Database"}, "ground_state": {"method": "r²SCAN", "program": "dft", "energy_above_hull_meV_per_atom": 28, "magnetic_order": "none"}, "notes_on_the_results": {"notes": ["Two bands meet at the valence top, to within 5 meV."]}, "run_times": {"this_property": ["r²SCAN single point with band energies, 6 runs (4 atoms, 5×5×5 k-mesh): from 6 s (bands at 18 k-points) to 17 s (bands at 320 k-points) on 4 vCPUs (Intel Xeon), summing to 63 s.", "BoltzTraP2, band interpolation and Boltzmann transport (4 atoms, 4 bands, 440 irreducible k-points): 29 s on 4 vCPUs (AMD EPYC).", "Together these used 6.1 vCPU-minutes."]}}